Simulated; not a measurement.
{"series": "Cr in silicides, on a metal's site", "what_changes": "the host", "about": "These values are gathered from the members' own records, and the series may have further members that aren't given here. A pair of members is compared in the methods that have both. The methods disagree on it if two put it in opposite orders, each by more than any stated margin, and it's otherwise too close to tell if one is within that margin. Signs are counted likewise. A percentage is null where the mean size is within the margin. Agreement between methods doesn't show that they're right.", "quantities": [{"quantity": "the solution energy from the guest's element, with the replaced atom going to its own pure element, in eV", "methods_and_checks": [{"for": ["C49 TiSi₂ (Ti site)", "TiSi (Ti site)", "TiSi₂ (Ti site)", "Ti₅Si₃ (Ti site)", "CoSi₂ (Co site)", "NiSi (Ni site)", "NiSi₂ (Ni site)", "Ni₂Si (Ni site)", "Ni₃Si (Ni site)", "ZrSi₂ (Zr site)", "NbSi₂ (Nb site)", "MoSi₂ (Mo site)", "Mo₃Si (Mo site)", "CsCl-type RuSi (Ru site)", "RhSi (Rh site)", "Pd₂Si (Pd site)", "TaSi₂ (Ta site)", "IrSi (Ir site)"], "about": "Calculated in the DFT code at 0 K, at r²SCAN's structures, which began from a learned potential's search. The other methods are single points. These solution energies haven't been checked against measurements."}, {"for": ["VSi₂ (V site)"], "about": "The other methods are single points. These solution energies haven't been checked against measurements."}], "members": [{"member": "C49 TiSi₂ (Ti site)", "r²SCAN": 2.12, "PBEsol": 2.03, "RPBE": 1.88, "optB86b-vdW": 2.04}, {"member": "TiSi (Ti site)", "r²SCAN": 1.87, "PBEsol": 1.85, "RPBE": 1.69, "optB86b-vdW": 1.83}, {"member": "TiSi₂ (Ti site)", "r²SCAN": 1.29, "PBEsol": 0.93, "RPBE": 0.93, "optB86b-vdW": 1.0}, {"member": "Ti₅Si₃ (Ti site)", "r²SCAN": 0.74, "PBEsol": 0.44, "RPBE": 0.48, "optB86b-vdW": 0.49}, {"member": "VSi₂ (V site)"}, {"member": "CoSi₂ (Co site)", "r²SCAN": 2.44, "PBEsol": 2.65, "RPBE": 2.29, "optB86b-vdW": 2.46}, {"member": "NiSi (Ni site)", "r²SCAN": 1.31, "PBEsol": 1.32, "RPBE": 1.09, "optB86b-vdW": 1.18}, {"member": "NiSi₂ (Ni site)", "r²SCAN": 0.69, "PBEsol": 0.6, "RPBE": 0.78, "optB86b-vdW": 0.69}, {"member": "Ni₂Si (Ni site)", "r²SCAN": 0.89, "RPBE": 0.89, "optB86b-vdW": 1.03}, {"member": "Ni₃Si (Ni site)", "r²SCAN": 0.72, "PBEsol": 1.05, "RPBE": 0.77, "optB86b-vdW": 0.94}, {"member": "ZrSi₂ (Zr site)", "note": "Its own record lists a doubt.", "r²SCAN": 2.9, "PBEsol": 3.01, "RPBE": 2.74, "optB86b-vdW": 2.98}, {"member": "NbSi₂ (Nb site)", "r²SCAN": 1.58, "PBEsol": 1.29, "RPBE": 1.27, "optB86b-vdW": 1.31}, {"member": "MoSi₂ (Mo site)", "note": "Its own record lists a doubt.", "r²SCAN": 0.9, "PBEsol": 0.63, "RPBE": 0.63, "optB86b-vdW": 0.62}, {"member": "Mo₃Si (Mo site)", "r²SCAN": 0.53, "PBEsol": 0.24, "RPBE": 0.24, "optB86b-vdW": 0.23}, {"member": "CsCl-type RuSi (Ru site)", "note": "Its own record lists a doubt.", "r²SCAN": 1.02, "PBEsol": 0.77, "RPBE": 0.85, "optB86b-vdW": 0.77}, {"member": "RhSi (Rh site)", "r²SCAN": 1.55, "PBEsol": 1.75, "optB86b-vdW": 1.64}, {"member": "Pd₂Si (Pd site)", "r²SCAN": 0.89, "PBEsol": 1.55, "RPBE": 1.1, "optB86b-vdW": 1.4}, {"member": "TaSi₂ (Ta site)", "r²SCAN": 1.35, "PBEsol": 1.05, "RPBE": 1.03, "optB86b-vdW": 1.07}, {"member": "IrSi (Ir site)", "r²SCAN": 0.97, "PBEsol": 1.12, "RPBE": 0.96, "optB86b-vdW": 1.06}]}, {"quantity": "the migration barrier of the guest and a vacancy as a pair, along the easiest direction, in eV"}, {"quantity": "the activation energy at a fixed concentration of vacancies, in eV"}, {"quantity": "the binding energy of the lowest pair of the guest and a vacancy, positive where they attract, in eV"}]}